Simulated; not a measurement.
{"material": "amorphous SiO₂/largely crystalline HfO₂ with an oxide layer of 75% Zr and 25% Ga", "family": "dipole layers between amorphous silica and largely crystalline hafnia", "design": {"dopant": "Ga", "codopant": "Zr", "share": 75}, "added_cations_1e14_per_cm2": {"Ga": 1.81, "Zr": 5.44}, "method": "Learned potentials made this structure. NEP89 quenched the two films, and PET-MAD relaxed them, and then, with every mass set to 25 u, melted the middle of the stack at 5000 K, held it at 3200 K for 4.5 ps, cooled it to 1400 K in 9 ps and then to 100 K, and relaxed it. r²SCAN at 500 eV (PAW, Γ point, dipole correction) then relaxed it for up to 12 steps, towards 0.12 eV/Å. Atoms tagged 0 stayed where the potentials put them, and those tagged 2 moved as one body. The undoped stacks' and crystalline oxides' values were calculated beforehand in the DFT code, with the same PAW files. A threshold shift is the vacuum step of a blank, which is the same stack with a layer of HfO₂, less this stack's.", "check_against_measurements": "This method missed its check: for six elements, differences between mean shifts were 0.32 V off, where 0.25 was allowed and predicting no change gives 0.44. That supports a large change's direction, and not its size. The other quantities are unchecked. No measured shift was compared for Ga. No measured shift was compared for Zr.", "limits": "There is no silicon channel, gate metal or fixed charge, and the layer was put at the interface by hand. The potentials have no explicit long-range electrostatics. PET-MAD's energies favour large dipoles more than r²SCAN's do, so it probably exaggerates differences between layers. The slab's free faces can set its gap. The melt's height is fixed by an assumed volume for each oxide, which the added thickness mostly repeats.", "note": "This is one small glass. Its step scatters from glass to glass by 0.6 to 1.2 V, depending on the layer, so only the mean of many is a prediction. A state's shares are as the DFT code divides it among the atoms, and another division would give other shares.", "zero_of_the_shifts": "The blank only adds HfO₂ to HfO₂, which should shift nothing, yet its vacuum step lies 0.26 ± 0.05 V from that of the stack with no layer, for an unknown cause. So the zero of these shifts is unsure by about that much, and those from the blank were mostly more negative than the measured ones. This layer's mean shift is negative from the blank and positive from the stack with no layer, so the calculation doesn't show which way it moves a threshold.", "threshold_shift_of_all_cells_V": {"mean": -0.152, "standard_error": 0.068, "cells": 128, "mean_from_the_stack_with_no_layer": 0.113}, "r2SCAN": {"vacuum_step_hafnia_less_silica_eV": -1.841, "slab_gap_eV": 4.123, "highest_filled_state_shares": {"Si": 0.02, "O": 0.95, "Hf": 0.01, "Ga": 0.01, "Zr": 0.02}, "lowest_empty_state_shares": {"Si": 0.01, "O": 0.33, "Hf": 0.11, "Ga": 0.03, "Zr": 0.51}, "threshold_shift_V": -0.071, "largest_force_left_eV_per_angstrom": 0.049, "dopants": {"Ga": {"effective_coordination_number": 4.11, "oxygen_bond_angstrom": 1.859, "share_of_its_oxygens_on_Si": 0.62, "share_of_its_oxygens_on_Hf": 0.38}, "Zr": {"effective_coordination_number": 5.31, "oxygen_bond_angstrom": 2.101, "share_of_its_oxygens_on_Si": 0.38, "share_of_its_oxygens_on_Hf": 0.54}}, "Si_O_Si_bridges": 40, "oxygens_on_one_Si": 16, "O_O_bonds": 0}, "structure_from_the_learned_potentials": {"cell_angstrom": [10.5, 10.5, 29.0], "elements": "Si Si O O O O Si Si O Si Si Si O O Si O O O O O Si Si Si O Si Si O O Si Si O Si O O O O O Si Si O O O O O O O O O O O Si O Si O O O Si O O O Si O O O O O O O O Si Si O O O O O O O O Hf Hf O Hf Hf O O Hf O O Hf Hf O O O Hf O O O O O O O Hf O O Hf Hf Hf Hf O O Hf Hf O O O Hf Hf O O O O O O Hf O O Hf Hf O O O O Hf O O Hf O O O Hf O Hf O O Ga Zr Ga Zr O O Zr O O O O O O O O Zr O Zr O O Zr O", "tags": "01010001011101111101010101100000111011110001101110110101101000011001101012222211222222211221121212121111111222211221222111212212121221111122111111111111111111111111111", "positions_angstrom": [[0.085, 1.847, 6.283], [1.058, 8.187, 9.364], [5.733, 1.923, 8.946], [2.532, 4.45, 12.019], [9.48, 2.924, 5.652], [9.494, 8.159, 6.223], [8.336, 3.964, 6.279], [2.002, 9.323, 12.198], [6.788, 7.422, 5.993], [3.943, 3.774, 11.652], [6.839, 1.302, 9.939], [3.361, 1.135, 13.202], [6.843, 3.628, 5.704], [5.271, 4.144, 17.77], [6.144, 8.753, 10.472], [5.131, 4.786, 12.255], [6.546, 10.227, 9.924], [2.784, 0.239, 11.981], [8.656, 5.58, 6.174], [8.423, 9.156, 13.773], [0.212, 9.227, 6.574], [4.82, 7.925, 16.212], [4.4, 2.756, 8.55], [1.712, 6.296, 13.758], [8.275, 7.118, 6.655], [8.617, 7.062, 9.782], [1.693, 8.843, 10.691], [4.267, 8.167, 5.212], [3.259, 9.254, 5.962], [3.869, 7.798, 8.33], [1.657, 8.867, 5.851], [5.261, 3.991, 5.965], [8.112, 1.312, 13.586], [8.459, 5.562, 10.38], [10.412, 0.589, 17.955], [4.216, 2.88, 5.34], [5.645, 8.853, 11.97], [7.666, 2.513, 12.643], [9.508, 4.517, 11.041], [3.944, 3.41, 10.029], [1.594, 2.156, 5.734], [10.28, 0.24, 6.087], [2.362, 7.375, 8.758], [4.964, 8.073, 9.534], [4.602, 0.28, 14.002], [8.092, 7.309, 8.275], [8.358, 1.605, 9.423], [4.057, 2.434, 12.564], [8.826, 3.438, 12.023], [3.715, 9.208, 7.532], [1.296, 5.011, 12.908], [2.986, 8.493, 13.208], [5.203, 6.975, 5.891], [0.137, 5.344, 11.819], [8.313, 3.641, 7.859], [7.567, 7.963, 10.59], [10.017, 9.329, 14.124], [0.012, 2.103, 7.885], [10.223, 7.372, 9.813], [4.516, 6.73, 7.331], [3.172, 1.799, 6.011], [5.078, 5.465, 5.265], [3.427, 1.845, 7.622], [5.74, 8.074, 14.864], [10.11, 3.635, 9.829], [3.462, 0.288, 5.454], [4.916, 3.97, 7.577], [8.124, 9.358, 16.355], [6.721, 1.985, 11.424], [9.313, 2.744, 8.753], [6.158, 5.01, 13.526], [0.502, 9.185, 8.193], [4.422, 9.509, 16.465], [4.219, 4.204, 21.976], [1.742, 2.448, 23.733], [4.551, 5.954, 23.787], [9.801, 2.446, 23.788], [1.742, 5.951, 23.734], [5.131, 0.751, 18.221], [1.616, 7.302, 15.45], [3.108, 9.45, 22.26], [6.991, 9.452, 23.732], [5.696, 7.7, 23.362], [0.445, 4.196, 23.363], [4.219, 0.702, 21.976], [1.691, 7.701, 21.775], [0.444, 7.697, 23.362], [2.886, 7.748, 18.364], [0.249, 2.422, 19.845], [0.447, 0.697, 23.363], [8.359, 9.449, 22.26], [7.77, 3.983, 18.062], [5.46, 5.943, 19.711], [9.471, 0.698, 21.975], [3.964, 2.506, 18.358], [6.941, 7.697, 21.775], [0.674, 5.869, 16.501], [1.742, 9.449, 23.733], [0.191, 9.469, 19.932], [6.993, 5.952, 23.735], [8.067, 2.432, 20.103], [2.756, 9.518, 20.192], [6.639, 4.213, 19.681], [2.552, 0.531, 18.157], [3.567, 1.92, 16.405], [1.348, 7.785, 19.692], [1.35, 4.226, 19.658], [3.108, 5.953, 22.261], [5.694, 0.7, 23.363], [4.55, 9.45, 23.787], [6.989, 2.449, 23.732], [3.978, 9.529, 18.561], [9.14, 9.444, 18.287], [9.802, 5.947, 23.785], [1.691, 4.2, 21.777], [5.424, 7.494, 17.675], [8.358, 2.447, 22.261], [8.359, 5.948, 22.26], [4.548, 2.453, 23.788], [7.911, 0.801, 18.094], [2.777, 2.439, 20.055], [6.389, 1.78, 15.871], [9.469, 4.196, 21.976], [5.503, 2.539, 19.852], [3.108, 2.452, 22.26], [6.941, 0.699, 21.776], [10.263, 4.208, 18.174], [5.694, 4.201, 23.364], [9.292, 2.396, 18.386], [6.939, 4.201, 21.777], [8.037, 5.894, 20.081], [1.691, 0.702, 21.775], [9.47, 7.699, 21.973], [6.729, 7.598, 19.655], [10.192, 0.17, 15.071], [2.819, 5.896, 20.109], [6.62, 0.745, 19.657], [2.734, 4.263, 18.163], [4.22, 7.702, 21.974], [9.801, 9.447, 23.787], [1.273, 0.662, 19.713], [10.106, 7.849, 14.878], [3.93, 5.927, 18.349], [0.304, 6.034, 19.754], [2.21, 1.288, 14.283], [4.737, 8.954, 13.442], [1.617, 0.749, 16.121], [4.852, 0.782, 15.853], [8.199, 0.728, 15.49], [6.949, 3.564, 13.699], [8.04, 7.594, 18.175], [7.957, 7.482, 14.866], [7.213, 6.256, 13.433], [8.482, 5.6, 16.027], [0.036, 7.909, 18.003], [0.859, 2.568, 16.582], [3.594, 6.874, 16.064], [0.636, 3.969, 13.975], [0.542, 9.415, 12.9], [5.649, 5.055, 15.087], [6.846, 3.851, 16.206], [8.778, 2.704, 16.133], [9.497, 6.14, 18.079], [8.022, 9.462, 20.032], [1.767, 9.232, 15.905], [10.445, 4.062, 15.803], [5.537, 9.32, 19.795]]}, "structure_after_r2SCAN": {"cell_angstrom": [10.5, 10.5, 29.0], "elements": "Si Si O O O O Si Si O Si Si Si O O Si O O O O O Si Si Si O Si Si O O Si Si O Si O O O O O Si Si O O O O O O O O O O O Si O Si O O O Si O O O Si O O O O O O O O Si Si O O O O O O O O Hf Hf O Hf Hf O O Hf O O Hf Hf O O O Hf O O O O O O O Hf O O Hf Hf Hf Hf O O Hf Hf O O O Hf Hf O O O O O O Hf O O Hf Hf O O O O Hf O O Hf O O O Hf O Hf O O Ga Zr Ga Zr O O Zr O O O O O O O O Zr O Zr O O Zr O", "tags": "01010001011101111101010101100000111011110001101110110101101000011001101012222211222222211221121212121111111222211221222111212212121221111122111111111111111111111111111", "positions_angstrom": [[0.085, 1.847, 6.283], [1.013, 8.126, 9.313], [5.733, 1.923, 8.946], [2.315, 4.457, 11.939], [9.48, 2.924, 5.652], [9.494, 8.159, 6.223], [8.336, 3.964, 6.279], [1.839, 9.316, 12.108], [6.788, 7.422, 5.993], [3.719, 3.768, 11.558], [6.831, 1.27, 9.9], [3.153, 1.116, 13.055], [6.843, 3.628, 5.704], [4.704, 4.05, 17.527], [6.141, 8.743, 10.46], [4.91, 4.788, 12.082], [6.567, 10.193, 9.872], [2.662, 0.202, 11.817], [8.656, 5.58, 6.174], [8.173, 9.051, 13.474], [0.212, 9.227, 6.574], [4.435, 7.781, 16.012], [4.4, 2.756, 8.55], [1.496, 6.303, 13.731], [8.275, 7.118, 6.655], [8.582, 7.031, 9.77], [1.58, 8.801, 10.633], [4.267, 8.167, 5.212], [3.259, 9.254, 5.962], [3.869, 7.798, 8.33], [1.657, 8.867, 5.851], [5.261, 3.991, 5.965], [7.894, 1.304, 13.509], [8.337, 5.521, 10.31], [9.779, 0.534, 17.77], [4.216, 2.88, 5.34], [5.614, 8.9, 11.95], [7.475, 2.519, 12.575], [9.369, 4.506, 11.025], [3.808, 3.382, 9.966], [1.594, 2.156, 5.734], [10.28, 0.24, 6.087], [2.362, 7.375, 8.758], [4.96, 8.056, 9.537], [4.346, 0.259, 13.9], [8.092, 7.309, 8.275], [8.353, 1.606, 9.429], [3.845, 2.448, 12.499], [8.652, 3.453, 12.013], [3.715, 9.208, 7.532], [1.108, 5.012, 12.878], [2.806, 8.466, 13.096], [5.203, 6.975, 5.891], [-0.079, 5.389, 11.841], [8.313, 3.641, 7.859], [7.561, 7.949, 10.605], [9.738, 9.267, 13.902], [0.012, 2.103, 7.885], [10.202, 7.27, 9.752], [4.516, 6.73, 7.331], [3.172, 1.799, 6.011], [5.078, 5.465, 5.265], [3.427, 1.845, 7.622], [5.432, 7.952, 14.729], [10.068, 3.618, 9.873], [3.462, 0.288, 5.454], [4.916, 3.97, 7.577], [7.726, 9.27, 16.09], [6.585, 1.956, 11.361], [9.313, 2.744, 8.753], [5.892, 5.004, 13.357], [0.502, 9.185, 8.193], [3.991, 9.349, 16.227], [3.487, 4.09, 21.72], [1.01, 2.334, 23.477], [3.819, 5.84, 23.531], [9.069, 2.332, 23.532], [1.011, 5.837, 23.478], [4.573, 0.619, 17.897], [1.212, 7.235, 15.435], [2.376, 9.336, 22.004], [6.259, 9.338, 23.476], [4.964, 7.586, 23.106], [-0.287, 4.082, 23.107], [3.487, 0.588, 21.72], [0.959, 7.587, 21.519], [-0.288, 7.583, 23.106], [2.248, 7.629, 18.041], [-0.41, 2.323, 19.667], [-0.285, 0.583, 23.107], [7.627, 9.335, 22.004], [7.212, 3.96, 17.86], [4.781, 5.826, 19.5], [8.739, 0.584, 21.719], [3.343, 2.409, 18.104], [6.21, 7.583, 21.519], [0.279, 5.747, 16.394], [1.01, 9.335, 23.477], [-0.457, 9.347, 19.678], [6.261, 5.838, 23.479], [7.367, 2.327, 19.863], [2.084, 9.391, 19.908], [5.96, 4.111, 19.417], [2.0, 0.488, 17.922], [3.146, 1.82, 16.145], [0.717, 7.645, 19.415], [0.725, 4.12, 19.408], [2.376, 5.839, 22.005], [4.962, 0.586, 23.107], [3.818, 9.336, 23.531], [6.257, 2.335, 23.476], [3.327, 9.419, 18.278], [8.564, 9.327, 18.109], [9.07, 5.833, 23.529], [0.959, 4.086, 21.521], [4.911, 7.383, 17.53], [7.626, 2.333, 22.005], [7.627, 5.834, 22.004], [3.816, 2.339, 23.532], [7.313, 0.674, 17.861], [2.102, 2.325, 19.805], [5.999, 1.724, 15.672], [8.737, 4.082, 21.72], [4.832, 2.403, 19.577], [2.377, 2.338, 22.004], [6.209, 0.585, 21.52], [9.712, 4.071, 17.94], [4.962, 4.087, 23.108], [8.659, 2.314, 18.227], [6.207, 4.087, 21.521], [7.344, 5.781, 19.838], [0.959, 0.588, 21.52], [8.738, 7.585, 21.717], [6.072, 7.493, 19.396], [9.831, 0.09, 14.877], [2.134, 5.824, 19.834], [5.982, 0.612, 19.392], [2.163, 4.144, 17.943], [3.488, 7.588, 21.718], [9.069, 9.333, 23.531], [0.634, 0.568, 19.439], [9.809, 7.8, 14.689], [3.336, 5.809, 18.072], [-0.362, 5.918, 19.528], [1.876, 1.22, 14.001], [4.53, 8.947, 13.302], [1.238, 0.703, 15.803], [4.501, 0.667, 15.79], [7.867, 0.692, 15.375], [6.686, 3.557, 13.596], [7.452, 7.517, 17.972], [7.659, 7.478, 14.638], [6.951, 6.22, 13.243], [8.091, 5.562, 15.854], [-0.566, 7.787, 17.735], [0.481, 2.456, 16.391], [3.23, 6.698, 15.901], [0.458, 3.938, 13.913], [0.357, 9.407, 12.771], [5.286, 5.037, 14.879], [6.384, 3.762, 15.978], [8.357, 2.648, 16.018], [8.858, 6.008, 17.858], [7.343, 9.359, 19.802], [1.398, 9.185, 15.766], [10.077, 3.974, 15.662], [4.851, 9.224, 19.544]]}, "run_times": ["melt and quench of 2 cells with the learned potential PET-MAD, 64 runs (167 atoms): 3,161 to 8,061 s each on 4 vCPUs (AMD EPYC).", "r²SCAN relaxation, 128 runs (167 atoms): 102 to 1,540 s each on 16 vCPUs (AMD EPYC, Intel Xeon).", "HSE06 single point, 4 runs (167 atoms): 429 to 644 s each on 16 vCPUs (AMD EPYC)."]}